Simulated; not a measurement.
{"formula": "EuCr2As2", "space_group": "I4/mmm", "property": "orbital make-up of the electronic states", "method": {"name": "r²SCAN, with Löwdin's projections of the states", "program": "our DFT code", "known_error": "In our tests on 61 crystals, our DFT code and VASP agreed within 0.05 eV on a centre and 1 point on a share nine times in ten, but another choice of orbitals often changes a share by 10 to 60% of itself, and typically moves a centre by 0.1 eV, or by 0.3 for an early metal's d and 0.7 for a metal's p."}, "notes": ["Our DFT code projects the states on free atoms' orbitals, made orthogonal by Löwdin's method, and our own script averages over energy, so counts and shares are approximate.", "A shell's centre is the mean energy of the middle 80% of its filled states, over all its element's atoms, and its marks are the means around their 10% and 90% points. Its count includes its share of the bonds, so a formally empty shell has one too.", "Energies are from the Fermi level, and states are counted down to −12 eV, or −17 for Eu 5d, Cr 3d, As 4s and As 4p. A shell may have gaps between its marks, so its centre is a mean and needn't be a level. Weight in a distant band can pull a mark far out, and the centre too.", "Densities of states are of both spins, and are converged to about 5%, except beside narrow peaks and in dips. Those at the Fermi level are averaged over about 0.1 eV, so beside a steep edge they take in its tail.", "The rest of the states lies in shells that aren't named, such as most elements' outer s, or in no orbital, as between the atoms. Most metals' empty p shells aren't projected on, so their neighbours' counts and shares take in part of that weight.", "The d shell of Eu is wide enough to take in part of the neighbours' states, so its weight in the filled states and at the Fermi level can be too high.", "These states are calculated without spin–orbit coupling, which would split Eu 4f.", "The remaining notes are on the crystal's structure and ground state.", "r²SCAN puts Eu's filled 4f levels too high, which narrows the gap of a compound of divalent Eu or closes it, and its volume can be 5% too small.", "r²SCAN can give a metal moments that are too large, or that the real one lacks, and can choose the wrong order.", "r²SCAN's large moments on Cr made several metals' volumes over 5% too large in our tests."], "caution": "The crystal's structure or ground state is in some doubt; see the notes after the results.", "structure": {"cell": {"a": 4.045, "c": 12.203}, "sites": [["Eu", "2a", 0, 0, 0], ["Cr", "4d", 0, 0.5, 0.25], ["As", "4e", 0, 0, 0.3728]], "relaxed_in": "r²SCAN", "starting_structure": "a calculated one from the Materials Project"}, "values": {"filled_shells": {"Eu 5d": {"electrons_per_atom": 1.6, "centre_eV": null, "lower_mark_eV": null, "upper_mark_eV": -0.8}, "Eu 4f": {"electrons_per_atom": 6.8, "centre_eV": -0.46, "lower_mark_eV": -0.6, "upper_mark_eV": -0.3}, "Cr 3d": {"electrons_per_atom": 5.0, "centre_eV": -2.01, "lower_mark_eV": -4.1, "upper_mark_eV": -0.6}, "As 4s": {"electrons_per_atom": 1.5, "centre_eV": -11.4, "lower_mark_eV": -12.0, "upper_mark_eV": -7.6}, "As 4p": {"electrons_per_atom": 3.8, "centre_eV": -3.45, "lower_mark_eV": -5.0, "upper_mark_eV": -1.2}}, "states_at_the_fermi_level_per_eV_per_atom": 0.69, "mean_states_per_eV_per_atom_in_ranges_from_the_fermi_level": {"−1.5 to 0 eV": 1.61, "−0.3 to 0 eV": 0.97, "0 to 0.3 eV": 0.52, "0 to 1.5 eV": 0.45}, "shares_at_the_fermi_level_percent": {"Cr 3d": 42, "Eu 4f": 28, "As 4p": 19, "Eu 5d": 7, "As 4s": 2, "the rest": 3}, "states_at_the_fermi_level_per_eV_per_atom_of_its_element": {"Eu 5d": 0.23, "Eu 4f": 0.96, "Cr 3d": 0.72, "As 4s": 0.035, "As 4p": 0.32}}, "ground_state": {"method": "r²SCAN", "program": "our DFT code", "energy_above_hull_meV_per_atom": 0, "magnetic_order": "antiferromagnetic"}, "notes_on_the_results": {"notes": ["Part of Eu 5d lies far down, among the s bands, which pull its lower mark down to −11.4 eV, and can pull its centre too, which comes out at −3.94 eV, so neither is given as a value.", "Within 1.5 eV of the Fermi level the density of states, per eV and atom and averaged over about 0.1 eV, is highest (5.00) at −0.45 eV. It stays above half of that from −0.58 to −0.33 eV. Within 1.5 eV of the Fermi level it is lowest (0.28) at +1.05 eV.", "The remaining notes are on the crystal's structure and ground state.", "In its magnetic order, a distortion shifts atoms by up to 0.01 Å, which is averaged out in the structure that is given."]}, "run_times": {"this_property": ["Our DFT code, r²SCAN single point with density of states (10 atoms, 243 k-points, 1,536-point k-mesh for the density of states, spin-polarised): 35 s on 16 vCPUs (AMD EPYC)."]}}